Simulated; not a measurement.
{"film": "amorphous In–Ga–Zn oxide (In:Ga:Zn = 2:1:2)", "defect": "an oxygen vacancy", "method": "Plane-wave PAW DFT in VASP 6.6.1, with the potentials In_d, Ga_d_GW, Zn, O and H, at 450 eV, in a periodic amorphous cell of about 72 metal atoms, made self-consistent at the one k-point (¼, ¼, ¼). Each run begins with a rough one in PBEsol, which in a charged cell gives a BRMIX warning, as it starts from neutral atoms. Every run is a single point at a structure that r²SCAN relaxed in our DFT code, in a cell that a learned potential had quenched. A defect's structure is a minimum from a search about one site. It needn't be the lowest there, nor its charge the stable one. The cell has one defect for about 100 O, and a uniform background cancels any charge. Its O are matched to the perfect film's by the least movement, which also names any vacant site, and a distance from the defect is from the nearest of that site and its H. The O K edge is the absorption of X-rays by one O's 1s electron, in the dipole approximation, as the mean of three polarisations. The cell is made self-consistent, without spin, with a whole 1s electron or half of one taken from that O and from the cell, in the meta-GGA r²SCAN or LAK. With that density held, the empty levels are found at four special k-points. A line's energy is its level, plus the cost in total energy of the whole hole in the same functional, plus one constant for each method, which puts crystalline ZnO's highest peak at 537.6 eV, the median of seven published spectra, which span 1.1 eV. Lines are Gaussians, 1 eV wide at half height, and there are no vibrations or excitations of a second electron. Everything is for 528 to 548 eV. The edge is where the cross-section first reaches 0.25 Mb, the mean energy is weighted by it, and a peak is a maximum that stands out by 3% of the highest. An initial-state shift is the depth of r²SCAN's 1s level with no hole, less the mean in the perfect cell. For that, the levels of the half of the atoms that lie furthest from the defect are aligned with the perfect cell's. The O is the hydroxyl's, or at a vacancy the one within 4 Å whose level the vacancy changes most, up or down. It's compared with the O at the same site of the perfect film. A film's spectrum would be the mean over all its O. The initial-state shifts aren't corrected for the charged defect's periodic images or background. In, Ga and Zn count as bonded to O within 2.65, 2.35 and 2.5 Å, and to H within 2.45, 2.2 and 2.25, and H to O within 1.3.", "film's_making": "The film is modelled by 7 cubic, periodic and stoichiometric cells of 161 atoms, with no surface and no hydrogen of their own. A learned potential cooled each from a melt, at 10 K/ps from 1,900 to 700 K, at no pressure. 1 more of this film's cells was dropped for beginning to crystallise. r²SCAN relaxed the cells to zero pressure, though a cube keeps a shear stress of about 1 GPa, and aged them: it put a vacancy (neutral, and +2) or a proton at each O, or a hydride beside each metal atom, relaxed, undid that and relaxed again, and kept any form that was over 0.04 eV lower with no O–O or metal–metal bond. A wider search can still find lower ones. A sputtered or ALD film isn't made so, and its structure may differ.", "known_errors": "At three sites in r²SCAN with a whole hole, a 3×3×3 mesh in place of the four k-points changed the cross-section by 1% on average, and moved the edge and peaks by at most 0.1 eV, though a faint peak can come or go. No larger cell was tried, and no second code has repeated a spectrum.", "lab_check": "Six measured peaks of crystalline β-Ga₂O₃, In₂O₃ and Mg(OH)₂ were compared with our nearest ones. On the scale that we had fixed beforehand, from the highest peaks of ZnO and MgO, r²SCAN's with a whole hole were 1.0 eV off on average, or 30% of the peaks' spacing, which misses our bar of 15%. That matched different peaks of MgO, so after seeing the spectra we set the scale here on ZnO alone. On it the miss is 0.5 eV (15%) with a whole hole in either functional, which is no fresh test. Half a hole does as well on the oxides, but gives no separate first peak in the hydroxide. The heights weren't checked, and we found no measured spectrum of a film like these or of a defect.", "series": "O K edges: oxygen vacancies in amorphous In–Ga–Zn oxide (In:Ga:Zn = 2:1:2)", "cell": {"name": "cell 2, site 93", "atoms_with_no_defect": "In28 Ga14 Zn28 O91", "side_Å": 12.71, "film's_density_g/cm³": 6.03}, "charge": "+2", "metals_about_the_vacant_site_in_the_perfect_film": "In2GaZn", "atoms_within_4_Å_of_the_defect_or_described_below,_by_their_numbers_in_this_cell,_xyz_in_Å": "the vacant site: 0.00 0.00 0.00; O 128: -1.38 -0.76 -0.29; O 93: 0.80 1.41 -1.16; Zn 44: 2.03 0.15 -0.20; Ga 28: -0.44 -1.96 -1.24; In 24: -1.37 -0.64 1.82; In 6: -1.17 2.04 -0.34; O 113: 0.91 -1.35 -2.29; O 109: -2.62 1.00 1.07; O 149: -0.27 0.78 2.89; O 118: 2.61 -0.14 1.60; O 122: 0.05 -3.15 0.06; Zn 59: 0.95 0.47 -2.99; O 132: -2.50 1.41 -1.82; O 83: -0.35 3.23 1.20; In 13: -3.40 -0.08 -0.70; O 98: -0.04 -1.98 3.02; O 102: 3.27 -0.11 -1.68; Ga 36: 2.17 2.71 -1.25; O 139: 3.39 1.92 -0.12", "about_this_form": ["The film doesn't go back once this defect is undone, so its changes include a lasting rearrangement."], "O": "atom 128", "is": "the most changed O within 4 Å", "neighbours_(and_how_many_O_each_metal_has)": "Ga at 1.80 Å (4 O), In at 2.11 Å (5 O), In at 2.17 Å (5 O)", "from_the_defect_Å": 1.6, "in_the_perfect_film": "Ga at 1.85 Å (5 O), In at 2.08 Å (5 O), In at 2.24 Å (6 O), Zn at 2.31 Å (5 O)", "moved_from_there_Å": 1.13, "initial-state_shift_in_r²SCAN_eV": 0.67, "of_which_the_change_from_the_perfect_film_eV": 0.98, "absorption_in_the_perfect_film": {"cross-section_in_Mb_at_every_0.5_eV_from_528_eV": {"r²SCAN, whole hole": "0.00 0.00 0.00 0.00 0.01 0.02 0.07 0.16 0.31 0.51 0.75 0.86 0.79 0.78 0.90 0.87 0.70 0.59 0.55 0.54 0.58 0.65 0.79 0.90 0.81 0.65 0.58 0.58 0.55 0.51 0.49 0.45 0.37 0.35 0.32 0.29 0.32 0.36 0.36 0.34 0.35", "r²SCAN, half a hole": "0.00 0.00 0.00 0.01 0.02 0.06 0.12 0.20 0.29 0.43 0.64 0.87 0.93 0.88 0.90 0.91 0.83 0.71 0.63 0.64 0.68 0.74 0.90 1.03 0.94 0.84 0.80 0.72 0.65 0.64 0.64 0.58 0.52 0.45 0.38 0.38 0.41 0.41 0.40 0.41 0.40", "LAK, whole hole": "0.00 0.00 0.00 0.00 0.01 0.03 0.08 0.18 0.33 0.54 0.74 0.80 0.77 0.79 0.87 0.80 0.64 0.58 0.55 0.53 0.56 0.62 0.75 0.87 0.80 0.62 0.56 0.56 0.53 0.49 0.48 0.44 0.37 0.34 0.31 0.30 0.33 0.36 0.35 0.33 0.33"}, "peaks_in_eV_(and_Mb)": {"r²SCAN, whole hole": "533.5 (0.86), 535.2 (0.91), 539.5 (0.90)", "r²SCAN, half a hole": "533.9 (0.94), 535.3 (0.92), 539.5 (1.03)", "LAK, whole hole": "533.4 (0.80), 535.0 (0.87), 539.6 (0.88), 546.6 (0.36)"}, "edge_eV": {"r²SCAN, whole hole": 531.82, "r²SCAN, half a hole": 531.77, "LAK, whole hole": 531.76}, "mean_energy_eV": {"r²SCAN, whole hole": 538.74, "r²SCAN, half a hole": 539.01, "LAK, whole hole": 538.72}}, "absorption_with_the_defect": {"cross-section_in_Mb_at_every_0.5_eV_from_528_eV": {"r²SCAN, whole hole": "0.00 0.00 0.00 0.00 0.00 0.01 0.04 0.11 0.26 0.57 0.90 1.10 1.04 0.78 0.71 0.83 0.87 0.82 0.67 0.53 0.51 0.47 0.42 0.43 0.47 0.49 0.49 0.45 0.39 0.39 0.37 0.36 0.40 0.43 0.44 0.49 0.57 0.54 0.44 0.40 0.36", "r²SCAN, half a hole": "0.00 0.00 0.00 0.00 0.00 0.02 0.07 0.16 0.32 0.52 0.71 0.97 1.08 0.99 0.88 0.87 0.99 1.09 0.89 0.72 0.65 0.57 0.55 0.55 0.55 0.57 0.59 0.53 0.49 0.45 0.42 0.44 0.47 0.47 0.49 0.59 0.62 0.55 0.50 0.44 0.41", "LAK, whole hole": "0.00 0.00 0.00 0.00 0.00 0.01 0.05 0.12 0.31 0.68 0.97 1.07 0.93 0.70 0.71 0.82 0.82 0.75 0.63 0.53 0.50 0.45 0.39 0.41 0.45 0.47 0.47 0.44 0.38 0.38 0.37 0.35 0.39 0.43 0.44 0.48 0.54 0.51 0.43 0.39 0.35"}, "peaks_in_eV_(and_Mb)": {"r²SCAN, whole hole": "533.6 (1.12), 535.9 (0.88), 540.9 (0.49), 546.1 (0.58)", "r²SCAN, half a hole": "533.9 (1.08), 536.4 (1.09), 540.8 (0.59), 545.8 (0.63)", "LAK, whole hole": "533.5 (1.07), 535.7 (0.83), 541.0 (0.47), 546.1 (0.55)"}, "edge_eV": {"r²SCAN, whole hole": 531.98, "r²SCAN, half a hole": 531.8, "LAK, whole hole": 531.88}, "mean_energy_eV": {"r²SCAN, whole hole": 538.78, "r²SCAN, half a hole": 538.89, "LAK, whole hole": 538.71}}, "change_from_the_perfect_film_eV": {"edge": {"r²SCAN, whole hole": 0.15, "r²SCAN, half a hole": 0.03, "LAK, whole hole": 0.12}, "mean energy": {"r²SCAN, whole hole": 0.04, "r²SCAN, half a hole": -0.12, "LAK, whole hole": -0.01}}, "run_times": ["r²SCAN ground state, with core levels and field gradients, in VASP, 2 runs (160 to 161 atoms): 562 to 639 s each on 16 vCPUs (AMD EPYC, Intel Xeon).", "r²SCAN single point with a core hole, and its absorption at that density, in VASP, 2 runs (160 to 161 atoms): 2,177 to 2,231 s each on 16 vCPUs (Intel Xeon).", "r²SCAN single point with half a core hole, and its absorption at that density, in VASP, 2 runs (160 to 161 atoms): 1,718 to 2,085 s each on 16 vCPUs (Intel Xeon).", "LAK single point with a core hole, and its absorption at that density, in VASP, 2 runs (160 to 161 atoms): 1,532 to 2,022 s each on 16 vCPUs (AMD EPYC, Intel Xeon).", "LAK ground state, with core levels and field gradients, in VASP, 2 runs (160 to 161 atoms): 600 to 802 s each on 16 vCPUs (AMD EPYC, Intel Xeon)."]}